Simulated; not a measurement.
{"formula": "LaInPo2", "space_group": "Amm2", "property": "refractive index and optical absorption", "method": {"name": "r²SCAN+rVV10 by independent particles, moved to HSE06's gap, without excitons, local fields, phonons or spin–orbit coupling", "program": "dft", "known_error": "In our tests on 54 crystals with direct gaps over 1.2 eV, it missed the refractive index measured below the gap by 3% on average, while Abbe numbers were about a quarter too high, and absorption near the edge was often only half the measured."}, "notes": ["If p, d or f levels of Po form a band edge, spin–orbit coupling mixes them, which can shrink the spread between polarisations. r²SCAN+rVV10 misplaces the f levels of La, so the transitions from or to them are unreliable.", "Coordinates of k are in the reciprocal axes of the conventional cell.", "The remaining notes are on the crystal's structure and ground state.", "Nearly all the compounds of Po from which the hull is built are copies of like elements' compounds, so a missing competing phase is likelier than usual.", "The ground state's two gaps alone don't show whether spin–orbit coupling has inverted the bands.", "Without spin–orbit coupling, the gap in r²SCAN+rVV10 of a compound of Pb, Bi or Po can be far wider than the real one, as it is in PbTe and Bi₂Te₃.", "With spin–orbit coupling a gap in r²SCAN+rVV10 is usually too narrow, unless the bands are inverted, so it needn't be nearer the real one than the gap without."], "caution": "Some of these results are doubtful; see the notes after them.", "structure": {"cell": {"a": 4.734, "b": 4.53, "c": 12.329}, "sites": [["La", "2a", 0, 0, 0], ["In", "2b", 0.5, 0, 0.192], ["Po", "2a", 0, 0, 0.7101], ["Po", "2b", 0.5, 0, 0.431]], "relaxed_in": "r²SCAN+rVV10", "starting_structure": "a guess, made by putting other elements into another crystal's structure, with its cell estimated from like compounds, by learned potentials and a fit to DFT's volumes"}, "values": {"refractive_index_at_long_wavelengths": 4.79, "electronic_permittivity": 22.9, "refractive_index_at_589_nm": 3.61, "refractive_index_at_589_nm_by_polarisation": {"along a": 2.47, "along b": 3.14, "along c": 4.98}, "birefringence_at_long_wavelengths": 1.541, "birefringence_at_589_nm": 2.511, "abbe_number": null, "onset_of_direct_absorption_at_1_per_μm_eV": 0.43, "onset_above_band_gap_eV": 0.08, "onset_of_direct_absorption_at_10_per_μm_eV": 1.07, "direct_absorption_at_589_nm_per_μm": 46, "efficiency_of_an_ideal_solar_cell_0.5_μm_thick_by_direct_absorption_percent": 7.4}, "ground_state": {"method": "r²SCAN+rVV10", "program": "dft", "energy_above_hull_meV_per_atom": 0, "magnetic_order": "none"}, "notes_on_the_results": {"notes": ["Every transition is moved up by 0.08 eV, which makes the least direct gap 0.39 eV, as in HSE06. The band gap in HSE06 is 0.36 eV, and without phonons nothing is absorbed between the two.", "The transition across r²SCAN+rVV10's least direct gap, at a point near k = (0.5, 0, 0.48), is allowed: its Kane energy 2|p|²/m is 1.69 eV, as a mean over polarisations (5.1 along a, 0.00 along b and 0.00 along c).", "Some polarisation reaches 1 per μm at 0.39 eV, and at 1.18 eV all of them do, a spread of 0.79 eV. By axis, it is first reached at 0.39 eV along a, 0.70 eV along b and 1.18 eV along c.", "Up to 7 eV, the mean ε₂, smoothed by 0.1 eV, has peaks of 30 at 1.6 eV and 18 at 2.7 eV.", "Light of 589 nm lies above the direct gap, so the index there is the real part of a complex one, which we haven't tested and which can change fast with the wavelength. The mean index rises by 0.3919 from 656 to 486 nm, for an Abbe number of 6.7, which doesn't count, since the crystal absorbs at or near those wavelengths.", "Sunlight (AM1.5G) offers 67.5 mA/cm² above the band gap of 0.36 eV, of which a film 500 nm thick on a mirror, with no reflection at its front, absorbs 65.8. With only the radiative loss of a perfect absorber with that gap, a film's efficiency would be 7.4%.", "Spin–orbit coupling, which is left out, narrows the least direct gap by 0.14 eV, and may move the onsets by as much. A solar cell's efficiency could be far from this one.", "Spin–orbit coupling may invert these bands, which would make this spectrum's edge false.", "The onsets share the error of HSE06's gap. In our tests on 27 semiconductors to which it gave under 1 eV, HSE06 missed the measured gap by 0.2 eV on average."]}, "run_times": {"this_property": ["HSE06 single point with band energies, 3 runs (4 atoms, 144 k-points): from 17 s to 40 s (both of those: bands at 7 k-points) on 16 vCPUs, summing to 77 s.", "r²SCAN+rVV10 single point with independent-particle optics, 2 runs (4 atoms, 240 k-points): 30 s (1 k-point for the optics, 19 empty bands) and 17 min (36 empty bands, k·p interpolation between the k-points) on 4 vCPUs (Intel Xeon).", "Together these used 89 vCPU-minutes."]}}